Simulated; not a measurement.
{"title": "A matched pair for the selective deposition of Si: Si₂H₆, with no inhibitor, on H-terminated SiGe and on SiO₂", "precursor": "Si₂H₆ [disilane]", "series": ["Selective deposition: Si₂H₆ [disilane], with no inhibitor, on two surfaces. The first is each member in turn, and the second is amorphous SiO₂ with 4.1 OH per nm²", "Selective deposition: each precursor, with no inhibitor, on two surfaces. The first is Si₀.₅Ge₀.₅(100)-(2×1), with one H on each dimer atom, and the second is amorphous SiO₂ with 4.1 OH per nm²"], "method": "Plane-wave PAW DFT, on periodic slabs. Learned potentials quenched any glass and proposed the poses and paths, and r²SCAN+rVV10 refined the lowest, so it gives the structures, bond lengths and charges. The other functionals' energies are single points on those structures, with hybrids only where the slab has a gap. A lower pose or path may exist, and only a few sorts of first reaction were searched.", "known_errors": "Such calculations failed our test of whether they predict a measured selectivity. A kinetic rule, which we fixed beforehand, turned their energies into a call of growth on one surface, on the other, or with no selectivity. It was right for 22 of 50 published cases (44%), where always saying “no selectivity” is right for 25. Of the 25 selective cases it got 6 and had 3 backwards, and it called 9 of the other 25 selective. Where all the functionals agreed it was right for 19 of 38. On 24 further cases it got 11, as does that same guess. This tests the slabs, the energies and that rule together, and says nothing of any one energy's accuracy. The simpler comparisons of rates that are given here weren't tested themselves, and neither they nor the methods' agreement should be read as a forecast of whether or where a film grows. Each surface is one small, ideal patch, which is taken to stay as it is. A rate is that of the most reactive site that was found, however scarce, so a face with few such sites can seem as reactive as one with many. Steps, grain boundaries, dirt, later reactions, the precursor's decomposition in the gas and the growth of nuclei are left out, so a ratio of first steps' rates isn't a film's selectivity. This method's transition states missed our check against measurements: r²SCAN+rVV10 put 18 of 19, mostly of small molecules on silicon and metals, lower against the gas than experiments do, and was off by 0.38 eV on average (76% of their mean size, or 3.7 decades in a rate at 250 °C), and rev-vdW-DF2 by 0.30 eV (59%). A second check judged r²SCAN+rVV10's mean errors by pass marks that we fixed beforehand. Its measurements are mostly of small molecules, and its desorptions mostly of weakly bound ones, near 200 K. The 55 free-energy barriers to desorption from metals were 22% off, mostly too high, which passes, but is no better than guessing one value for all (rev-vdW-DF2 was 30% off, mostly too low, and misses). Without Au and Ag r²SCAN+rVV10's error is 32%, which would miss. The 31 on bare oxides and graphite were 18% off, which passes (rev-vdW-DF2 was 29% off, and misses). The 20 prefactors of desorption were 1.5 decades off, mostly too high, which only just passes, but is no better than guessing one value for all. The 16 free-energy barriers to a first reaction on metals were 26% off, mostly too low, which misses (rev-vdW-DF2 was 26% off, mostly too low, and misses). The 14 free-energy barriers to a layer's decomposition on metals were 51% off, mostly too high, which misses, and is no better than guessing one value for all (rev-vdW-DF2 was 50% off, and misses). The worst was four times too high, in a perfect layer that left its fragments no free site, and 3 more layers gave no value. The 10 chances that a precursor reacts at a collision were 4.2 decades off, too high in 8, which misses, and is no better than guessing one value for all (rev-vdW-DF2 was 4.0 decades off, too high in 8, and misses). About half of those references are our estimates from the dose that saturates a face, whereas the calculation is for its best site. The 12 chances that H₂ or CH₄ reacts at a collision with a metal were 1.6 decades off, too high in 12, which passes (rev-vdW-DF2 was 1.0 decades off, too high in 10, and passes). The 43 full layers' densities were 27% off, which misses. On metals the outcome was right for 42 of 43 molecules that react on heating, and 18 of 27 that leave whole, which misses. Another 5 of its slowest cases hadn't ended. No rate was checked for a precursor of Mo, Ru or Hf, on a native oxide, or for any precursor on a layer. Our H-terminated SiGe(100) is taken to keep all its H, but a dimer's loss of H₂ costs only 1.7 eV on average in r²SCAN+rVV10. So a hot face has some bare dimers, whose reactions are left out, and can outweigh those that are given. The SiO₂ slab isn't in its lowest form. The values here count from the slab as it was prepared, unless they say otherwise.", "definitions": "Energies are electronic ones, in eV, with no zero-point term. A binding energy, a top and a reaction energy count from the surface and the molecule apart, and are negative where they lie lower. A reaction's top is its highest saddle, or what stands in for one, and its products may lie higher still. Its barrier is that top above the whole molecule's bound state, as it's given. No barrier was searched between that state and the gas or a path's start, so the desorption barrier is taken as the binding's size. A reaction's values are those of the site where its path was followed, and its product may lie lower at another. A table of the fastest reaction's rates takes each method's own fastest at each temperature. A star marks what is bound to the surface, and ·H a molecule or ligand that has taken up a hydrogen.", "rates": {"about": "Rates are by transition-state theory, from each named method's energies on r²SCAN+rVV10's structures, with a value for each temperature. The spread is the range of the methods' logarithms. rev-vdW-DF2 and optB88-vdW are close kin, so their agreement shows little. Gases are ideal, with their translation, rigid rotation, symmetry number and spin. Calculated vibrations are r²SCAN+rVV10's harmonic ones, of the whole molecule and of the surface's light atoms that it engages. A small imaginary one counts as real, and any under 50 cm⁻¹ is raised to that. Estimated vibrations come from a rule of ours, which turns a gas's rigid motions into soft vibrations and is fitted to calculated ones, so their prefactors are only typical ones. On 919 calculated states, most of them outside that fit, it misses the free energy's thermal part by 12% on average (about 13-fold in a rate at 280 °C), and by far more with bulky ligands, so it's shifted to match a like calculated state where there is one. Every site is taken to cover 0.2 nm², to match the calculated one, to ignore its neighbours and to trap each molecule that strikes it while it's empty. Desorption follows from that by detailed balance. “At once” marks a constant over kT/h, about 10¹³ s⁻¹, where this theory fails and no spread is given. A reaction's rate is how fast an unreacted site is converted for good, if that were its only reaction. A product can fall back until its by-product leaves, or until a further step uses it up, which is assumed to take a second. Only the time that a site spends unreacted is counted, so a rate can exceed that step's. The rate includes the wait for a molecule, so it can't exceed the collisions, and methods that all reach that limit may still differ on the barrier. Tunnelling, other conformers and a weakly bound molecule's free gliding are left out, so the spread isn't the whole error. These are single steps on an ideal face, and not rates of growth.", "celsius": [400, 500, 600], "pressures_Pa": {"precursor": 10}}, "surfaces": {"H-terminated SiGe": {"is": "Si₀.₅Ge₀.₅(100)-(2×1), with one H on each dimer atom", "note": "The alloy is one random arrangement, with each layer half Ge and every dimer Si–Ge, whereas Ge gathers at a real face.", "slab's_band_edges_from_the_vacuum_eV": {"r²SCAN+rVV10": {"highest_filled": -5.06, "lowest_empty": -3.38}, "HSE06-D3(BJ)": {"highest_filled": -5.27, "lowest_empty": -3.2}}}, "SiO₂": {"is": "amorphous SiO₂ with 4.1 OH per nm²", "note": "This is one patch of 1.5 nm² of one glass, whose sites differ from each other and from other patches'. It has strained small rings, and hollows about 5 Å deep.", "slab's_band_edges_from_the_vacuum_eV": {"r²SCAN+rVV10": {"highest_filled": -8.15, "lowest_empty": -1.93}, "HSE06-D3(BJ)": {"highest_filled": -9.09, "lowest_empty": -1.75}}}}, "precursor_on_the_clean_surfaces": {"H-terminated SiGe": {"cell": "1.22 nm², 80 atoms before the gas, 2×2 k-points and 510 eV", "whole_molecule": {"held_by": "no bond or hydrogen bond, going by distances", "shortest_distances_Å": {"its Si to the face's H": 2.8}, "binding_energy_eV": {"r²SCAN+rVV10": -0.36, "rev-vdW-DF2": -0.35, "optB88-vdW": -0.46, "HSE06-D3(BJ)": -0.55, "ωB97M-V": -0.5, "spread": "0.20 eV (56%)"}, "vibrations": "calculated", "desorption": {"log10_rate_constant_per_second": {"r²SCAN+rVV10": ["at once", "at once", "at once"], "rev-vdW-DF2": ["at once", "at once", "at once"], "optB88-vdW": [12.9, 13.2, "at once"], "HSE06-D3(BJ)": [12.2, 12.6, 12.9], "ωB97M-V": [12.6, 12.9, 13.2]}}}, "fastest_reaction_by_r²SCAN+rVV10_at_500_C": {"equation": "Si₂H₆ → SiH₂(SiH₃)* + H*, opening one of the face's Si–Ge bonds", "sort": "scission of its Si–H bond", "lengths_at_its_top_Å": {"Si–H, parting": 1.55, "Ge–Si, parting": 3.39, "Si–Ge, forming": 3.46, "H–Si, forming": 1.74}, "barrier_eV": {"r²SCAN+rVV10": 2.04, "rev-vdW-DF2": 1.87, "optB88-vdW": 1.88, "HSE06-D3(BJ)": 2.08, "ωB97M-V": 2.21, "spread": "0.34 eV (17%)"}, "top_eV": {"r²SCAN+rVV10": 1.69, "rev-vdW-DF2": 1.52, "optB88-vdW": 1.42, "HSE06-D3(BJ)": 1.53, "ωB97M-V": 1.71, "spread": "0.29 eV (17%)"}, "reaction_energy_eV": {"r²SCAN+rVV10": -0.39, "rev-vdW-DF2": -0.37, "optB88-vdW": -0.49, "HSE06-D3(BJ)": -0.55, "ωB97M-V": -0.48, "spread": "0.18 eV (46%)"}, "vibrations": "calculated and estimated", "log10_prefactor_per_second_at_500_C": 12.8}, "log10_rate_of_the_fastest_reaction_per_site_per_second": {"r²SCAN+rVV10": [-11.6, -10.0, -8.9], "rev-vdW-DF2": [-10.2, -8.7, -7.6], "optB88-vdW": [-9.6, -8.4, -7.3], "HSE06-D3(BJ)": [-10.0, -8.6, -7.4], "ωB97M-V": [-11.8, -10.0, -9.2], "spread": [2.2, 1.6, 1.9]}, "other_reactions": [{"equation": "Ge–H* + Si₂H₆ → Ge–SiH₂(SiH₃)* + H₂", "r²SCAN+rVV10": {"top_eV": 1.64, "reaction_energy_with_the_by_product_in_the_gas_eV": -0.45}}, {"equation": "Ge–H* + Si₂H₆ → Ge–SiH₃* + SiH₄ (one of its paths)", "r²SCAN+rVV10": {"top_eV": 1.74, "reaction_energy_with_the_by_product_in_the_gas_eV": -0.41}}, {"equation": "Ge–H* + Si₂H₆ → Ge–SiH₃* + SiH₄ (one of its paths)", "r²SCAN+rVV10": {"top_eV": 1.84, "reaction_energy_with_the_by_product_in_the_gas_eV": -0.41}}, {"equation": "Si–H* + Si₂H₆ → Si–SiH₂(SiH₃)* + H₂", "r²SCAN+rVV10": {"top_eV": 1.88, "reaction_energy_with_the_by_product_in_the_gas_eV": -0.32}}]}, "SiO₂": {"cell": "1.45 nm², 101 atoms before the gas, 1×1 k-points and 540 eV", "whole_molecule": {"held_by": "1 dihydrogen bond between its H and the face's H", "shortest_distances_Å": {"its H to the face's H": 1.79}, "binding_energy_eV": {"r²SCAN+rVV10": -0.51, "rev-vdW-DF2": -0.51, "optB88-vdW": -0.71, "HSE06-D3(BJ)": -0.66, "ωB97M-V": -0.56, "spread": "0.20 eV (39%)"}, "vibrations": "calculated", "desorption": {"log10_prefactor_per_second_at_500_C": 14.9, "log10_rate_constant_per_second": {"r²SCAN+rVV10": [12.4, 12.7, 13.0], "rev-vdW-DF2": [12.3, 12.7, 12.9], "optB88-vdW": [10.9, 11.4, 11.8], "HSE06-D3(BJ)": [11.2, 11.7, 12.1], "ωB97M-V": [12.0, 12.4, 12.7], "spread": [1.5, 1.3, 1.2]}}}, "fastest_reaction_by_r²SCAN+rVV10_at_500_C": {"equation": "O–H* + Si₂H₆ → O–SiH₂(SiH₃)* + H₂", "sort": "exchange of its H with the face's O–H", "lengths_at_its_top_Å": {"O–H, parting": 1.17, "Si–H, parting": 1.73, "H–H, forming": 1.04, "Si–O, forming": 1.82}, "barrier_eV": {"r²SCAN+rVV10": 1.56, "rev-vdW-DF2": 1.55, "optB88-vdW": 1.6, "HSE06-D3(BJ)": 1.67, "ωB97M-V": 1.83, "spread": "0.28 eV (18%)"}, "top_eV": {"r²SCAN+rVV10": 1.05, "rev-vdW-DF2": 1.04, "optB88-vdW": 0.9, "HSE06-D3(BJ)": 1.01, "ωB97M-V": 1.27, "spread": "0.37 eV (35%)"}, "reaction_energy_with_the_by_product_in_the_gas_eV": {"r²SCAN+rVV10": -0.98, "rev-vdW-DF2": -0.98, "optB88-vdW": -1.22, "HSE06-D3(BJ)": -1.02, "ωB97M-V": -1.03, "spread": "0.24 eV (24%)"}, "desorption_barrier_of_the_by_product_eV": {"r²SCAN+rVV10": 0.04, "rev-vdW-DF2": 0.04, "optB88-vdW": 0.06, "HSE06-D3(BJ)": 0.06, "ωB97M-V": 0.05, "spread": "0.02 eV"}, "vibrations": "calculated", "log10_prefactor_per_second_at_500_C": 10.6}, "log10_rate_of_the_fastest_reaction_per_site_per_second": {"r²SCAN+rVV10": [-7.7, -6.7, -5.9], "rev-vdW-DF2": [-7.6, -6.6, -5.9], "optB88-vdW": [-6.5, -5.7, -5.0], "HSE06-D3(BJ)": [-7.4, -6.4, -5.7], "ωB97M-V": [-9.3, -8.1, -7.2], "spread": [2.8, 2.4, 2.2]}, "other_reactions": [{"equation": "O–H* + Si₂H₆ → O–SiH₃* + SiH₄", "doubts": ["Some of these results are doubtful; see the notes after them."], "r²SCAN+rVV10": {"top_eV": 1.33, "reaction_energy_with_the_by_product_in_the_gas_eV": -1.11}, "notes_on_the_results": {"doubts": ["Its saddle is DFT's version of a proposed path's top, and wasn't joined to the reactants and the product, so a higher one may lie on the way."]}}]}}, "comparison": {"about": "These are calculated steps on ideal slabs, and no forecast of whether or where a film grows, even where the methods agree. A rule that we built on such steps called 22 of 50 published cases of selective deposition rightly (44%), where always saying “no selectivity” gets 25. What follows comes from the same states as the rates above. The precursor's uptake is how often an empty site gains it for at least a second. Where the bound molecule stays that long, every collision is assumed to count, less any that a calculated saddle before that state turns back. Otherwise it's the collisions times the chance of its likeliest reaction that leaves its central atom there. It has a range where a product can fall back or carry that atom off, or where the whole molecule, if it ignored its neighbours, would fill most sites but leaves within a second, as the further step that uses that state up takes a second or no time. Where r²SCAN+rVV10 has a by-product leave within that second, its calculated exit is the further step, and gives no range.", "log10_of_the_precursor's_uptake_on_H-terminated SiGe_over_that_on_SiO₂": {"r²SCAN+rVV10": [-3.9, -3.3, -3.0], "rev-vdW-DF2": [-2.6, -2.1, -1.7], "optB88-vdW": [-3.1, -2.7, -2.3], "HSE06-D3(BJ)": [-2.7, -2.1, -1.7], "ωB97M-V": [-2.5, -1.9, -2.0], "spread": [1.4, 1.4, 1.3]}, "at_500_C": "By r²SCAN+rVV10, on H-terminated SiGe the precursor is taken up by reacting (Si₂H₆ → SiH₂(SiH₃)* + H*, opening one of the face's Si–Ge bonds), at about 10^-10 s⁻¹. On H-terminated SiGe every H is taken to stay, but some may leave as H₂ at this temperature, and the uptake at the freed atoms, which is left out, could be far faster and so overturn any lead of the other face's. On SiO₂ the precursor is taken up by reacting (O–H* + Si₂H₆ → O–SiH₂(SiH₃)* + H₂), at about 10^-7 s⁻¹. Its calculated uptake is at least tenfold faster on SiO₂ by all 5 methods. It's under 10^-4 s⁻¹ on both by all 5 methods."}, "run_times": {"about": "Measured hours of all the calculations that this pair draws on, most of which other records share. A card is a GPU.", "programs": ["dft", "dft", "PET-MAD-S 1.6.0", "simple-dftd3 1.7"], "r²SCAN+rVV10": {"core_hours": 322.17}, "rev-vdW-DF2": {"core_hours": 9.78}, "optB88-vdW": {"core_hours": 11.29}, "HSE06-D3(BJ)": {"core_hours": 60.24}, "ωB97M-V": {"core_hours": 254.6, "card_hours": 0.01}, "searches, and other runs": {"core_hours": 150.87, "card_hours": 0.26}}}